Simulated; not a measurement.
{"formula": "IrPTe", "space_group": "P2_13", "property": "refractive index and optical absorption", "method": {"name": "r²SCAN by independent particles, moved to HSE06's gap, without excitons, local fields, phonons or spin–orbit coupling", "program": "dft", "known_error": "In our tests on 54 crystals with direct gaps over 1.2 eV, it missed the refractive index measured below the gap by 3% on average, while Abbe numbers were about a quarter too high, and absorption near the edge was often only half the measured."}, "notes": ["If p, d or f levels of Ir and Te form a band edge, spin–orbit coupling mixes them, which can brighten a weak or forbidden transition, though not one that parity forbids.", "The onsets share the error of HSE06's gap. In our tests on nine compounds of Pd, Pt or Ir without moments, none an oxide, fluoride or chloride, HSE06 missed the measured gap by 0.3 eV on average, either way.", "Coordinates of k are in the reciprocal axes of the conventional cell."], "caution": "Some of these results are doubtful; see the notes after them.", "values": {"refractive_index_at_long_wavelengths": 3.84, "electronic_permittivity": 14.7, "refractive_index_at_589_nm": 4.52, "abbe_number": null, "onset_of_direct_absorption_at_1_per_μm_eV": 2.26, "onset_above_band_gap_eV": 0.71, "onset_of_direct_absorption_at_10_per_μm_eV": 2.63, "direct_absorption_at_589_nm_per_μm": 0, "efficiency_of_an_ideal_solar_cell_0.5_μm_thick_by_direct_absorption_percent": 10.9}, "structure": {"cell": {"a": 6.063}, "sites": [["Ir", "4a", 0.2702, 0.2702, 0.2702], ["P", "4a", 0.8686, 0.8686, 0.8686], ["Te", "4a", 0.6294, 0.6294, 0.6294]], "relaxed_in": "r²SCAN", "starting_structure": "a calculated one from the Alexandria database"}, "ground_state": {"method": "r²SCAN", "program": "dft", "energy_above_hull_meV_per_atom": 7, "magnetic_order": "none"}, "notes_on_the_results": {"notes": ["Every transition is moved up by 0.44 eV, which makes the least direct gap 2.24 eV, as in HSE06. The band gap in HSE06 is 1.55 eV, and without phonons nothing is absorbed between the two.", "The transition across r²SCAN's least direct gap, at a point near k = (0.31, 0, 0.28), is weak: its Kane energy 2|p|²/m is 0.22 eV, as a mean over polarisations. The first transition at that point whose mean Kane energy is 1 eV or more lies 1.14 eV higher.", "Up to 9 eV, the mean ε₂, smoothed, has peaks of 24 at 3.3 eV and 21 at 4.8 eV.", "The index rises by 0.7247 from 656 to 486 nm, for an Abbe number of 4.9, which doesn't count, since the crystal absorbs at or near those wavelengths.", "Sunlight (AM1.5G) offers 27.3 mA/cm² above the band gap of 1.55 eV, of which a film 500 nm thick on a mirror, with no reflection at its front, absorbs 9.7. With only the radiative loss of a perfect absorber with that gap, a film's efficiency would be 10.9%. That counts only direct absorption. With so indirect a gap a real film also absorbs with a phonon's help, as silicon does, and could be far more efficient.", "Spin–orbit coupling, which is left out, narrows the least direct gap by 0.11 eV, and may move the onsets by as much.", "The remaining notes are on the crystal's structure and ground state.", "Learned potentials relaxed some other structures of this formula and put them higher, and DFT didn't calculate them, so one may still be lower.", "Without spin–orbit coupling, a narrow gap in r²SCAN of a compound of Sb, Te, Hg or Tl can be too wide as well as too narrow."]}, "run_times": {"this_property": ["HSE06 single point with band energies (12 atoms, 5×5×5 k-mesh, bands at 3 k-points): 67 s on 16 vCPUs (AMD EPYC).", "r²SCAN single point with independent-particle optics, 2 runs (12 atoms, 5×5×5 k-mesh): 10 s (1 k-point for the optics, 40 empty bands) and 2.3 min (65 empty bands) on 4 vCPUs (AMD EPYC).", "Together these used 28 vCPU-minutes."]}}